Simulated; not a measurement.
{"formula": "KBr", "space_group": "Fm-3m", "property": "the optical frequencies, with the atoms that move in each", "method": {"name": "lattice dynamics at Γ, starting from the crystal as relaxed in PBE+D3", "program": "our DFT code", "run_in": "PBE+D3", "as_run": ["Our DFT code calculated the vibrations at Γ by perturbation theory in PBE+D3, for the relaxed crystal."], "in_general": "The harmonic frequencies at the zone centre of the primitive cell are calculated in the ground state's own method and magnetic order, for a metal or an insulator. They leave out the longitudinal shift, anharmonicity and the rest of the zone, so they can't show that a crystal is stable. Against 15 or more crystals' measurements, r²SCAN's and HSE06's highest frequency was typically 2 or 3% off, more if soft. Our DFT code gives the force constants, or VASP the forces on displaced atoms, from which our own scripts take them. The scripts impose the crystal's symmetry and the acoustic sum rule, and find the modes."}, "notes": ["Our DFT code calculated the vibrations at Γ by perturbation theory in PBE+D3, for the relaxed crystal."], "values": {"lowest_optical_vibration_at_Γ_in_cm⁻¹": 117, "highest_vibration_at_Γ_without_the_longitudinal_shift_in_cm⁻¹": 117}, "structure": {"cell": {"a": 6.565}, "sites": [["K", "4a", 0, 0, 0], ["Br", "4b", 0.5, 0.5, 0.5]], "relaxed_in": "PBE+D3", "starting_structure": "a measured one from the Crystallography Open Database"}, "notes_on_the_results": {"notes": ["Optical vibrations at Γ in cm⁻¹: 117 (×3). Its kinetic energy is 67% K and 33% Br. In a polar crystal these are the transverse frequencies.", "Each element's frequency in cm⁻¹, if one of its atoms moved in every primitive cell, all in step, with the other atoms held, as a root mean square over sites and directions: K 96 and Br 67. The root mean square of all the frequencies at Γ, with the three acoustic ones as zero, is 83 cm⁻¹."]}, "run_times": {"this_calculation": ["Our DFT code, PBE+D3 DFPT Γ-point phonons with their ground state (2 atoms, 5×5×5 k-mesh): 2 s on 4 vCPUs (Intel Xeon)."]}}